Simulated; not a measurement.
{"formula": "Tc2O5", "space_group": "C2/c", "property": "relaxed structure and formation energy", "method": {"name": "r²SCAN", "program": "dft", "known_error": "On oxides and halides in our tests, it missed measured formation enthalpies by 0.07 eV per atom and volumes by 1% on average. Its competing phases and elements may have used any of our builds. Put on one zero, their energies agreed within 0.13 meV per atom in nine of ten, but about one magnetic run in fifty ended in another state."}, "notes": ["A learned potential took the relaxation's first steps, and DFT finished it. No distortion of lower symmetry was looked for, except any that an order of spins or orbitals brings, so the crystal may be unstable against one.", "The hull is built from a list of measured and predicted phases of these elements, in the same method. Most of those were relaxed by a learned potential and then loosely by DFT, which in a few left the potential's cell as it was.", "In our tests the cohesive energies of 22 transition metals missed by 0.4 eV per atom on average, and a compound carries its elements' errors in proportion.", "The density takes Tc's mass number as 98.", "The states at the Fermi level are averaged over about 0.1 eV.", "A label such as O1 counts that element's sites, in the structure's order.", "The formation energy is relative to hcp Tc and O₂ molecules.", "Our list of phases has no other structure of this formula, so none was compared.", "Technetium has no stable isotope, so this crystal is radioactive.", "Without a U, r²SCAN can turn an insulating oxide or halide with moments into a metal.", "r²SCAN can give a metal moments that are too large, or that the real one lacks, and can choose the wrong order."], "structure": {"cell": {"a": 12.425, "b": 4.73, "c": 5.36, "beta": 102.23}, "sites": [["Tc", "8f", 0.1416, 0.2462, 0.2842], ["O", "4e", 0, 0.3919, 0.25], ["O", "8f", 0.1085, 0.0536, 0.9824], ["O", "8f", 0.2029, 0.4269, 0.6347]], "relaxed_in": "r²SCAN", "before_relaxation": {"source": "a calculated one from the Alexandria database", "space_group": "C2/c", "cell": {"a": 12.603, "b": 4.819, "c": 5.423, "beta": 101.91}, "sites": [["Tc", "8f", 0.1427, 0.2459, 0.2867], ["O", "4e", 0, 0.3761, 0.25], ["O", "8f", 0.1109, 0.0513, 0.988], ["O", "8f", 0.2025, 0.4275, 0.6367]]}}, "values": {"formation_energy_eV_per_atom": -1.537, "energy_above_hull_meV_per_atom": 18, "cohesive_energy_eV_per_atom": 5.35, "band_gap_eV": 0.0, "states_at_fermi_level_per_eV_per_atom": 0.5, "unenhanced_sommerfeld_coefficient_mJ_per_K2_per_mol_of_atoms": 1.17, "density_g_per_cm3": 5.95, "volume_Å3_per_atom": 11.0, "magnetic_order": "antiferromagnetic", "kind_of_order_is_decided_in_this_method": true, "net_moment_μB_per_formula_unit": 0.0, "dimensions_of_bonding": 3, "is_polar": false, "nearest_neighbours_Å": {"Tc–O": 1.83}, "neighbours": {"Tc": "6 O at 1.83 to 2.06 Å [TcO₆ octahedron, uneven bonds, angles 80 to 96°]", "O1": "2 Tc at 1.86 Å (137° apart)", "O2": "2 Tc at 1.83 and 1.87 Å (148° apart)", "O3": "3 Tc (1 at 1.97 and 2 at 2.06 Å)"}, "shortest_distances_of_other_pairs_Å": {"Tc–Tc": 3.16}, "lowest_mixture_of_other_formulas": [{"formula": "Tc18O49", "space_group": "P2/m", "share_of_atoms": 0.736, "formation_energy_eV_per_atom": -1.515, "structure_is_by_analogy": true}, {"formula": "TcO2", "space_group": "P2_1/c", "share_of_atoms": 0.264, "formation_energy_eV_per_atom": -1.667, "structure_is_from": "the Materials Project"}], "energy_above_that_mixture_meV_per_atom": 18}, "notes_on_the_results": {"notes": ["Through its 6 O, Tc shares an edge with 1 Tc, and corners with 7 Tc (Tc–O–Tc 127 to 148°).", "The relaxed crystal is itself among the listed phases, one from Alexandria."]}, "run_times": {"relaxation_and_ground_state": ["The learned potential PET-MAD, first guess at the structure, which DFT may not use (14 atoms): 18 s on 4 vCPUs (AMD EPYC).", "r²SCAN single point, 2 runs (14 atoms): 10 s (192 k-points, light settings) and 18 s (60 k-points, spin-polarised) on 4 vCPUs (Intel Xeon).", "r²SCAN single point, 12 runs (spin-polarised): from 9 s (14 atoms, 192 k-points, light settings) to 42 s (14 atoms, 672 k-points) on 16 vCPUs, summing to 3.9 min.", "r²SCAN relaxation, 5 runs (14 atoms, spin-polarised): from 39 s (270 k-points, 6 steps) to 4.6 min (280 k-points, 11 steps) on 16 vCPUs, summing to 10 min.", "r²SCAN single point with band energies (14 atoms, 672 k-points, bands at 418 k-points, spin-polarised): 70 s on 16 vCPUs (Intel Xeon).", "Together these used 4.1 vCPU-hours."]}}